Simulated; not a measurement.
{"formula": "YPdAu2", "space_group": "Pmmn", "property": "orbital make-up of the electronic states", "method": {"name": "r²SCAN, with Löwdin's projections of the states", "program": "our DFT code", "known_error": "In our tests on 61 crystals, our DFT code and VASP agreed within 0.05 eV on a centre and 1 point on a share nine times in ten, but another choice of orbitals often changes a share by 10 to 60% of itself, and typically moves a centre by 0.1 eV, or by 0.3 for an early metal's d and 0.7 for a metal's p."}, "notes": ["Our DFT code projects the states on free atoms' orbitals, made orthogonal by Löwdin's method, and our own script averages over energy, so counts and shares are approximate.", "A shell's centre is the mean energy of the middle 80% of its filled states, over all its element's atoms, and its marks are the means around their 10% and 90% points. Its count includes its share of the bonds, so a formally empty shell has one too.", "Energies are from the Fermi level, and states are counted down to −12 eV, or −17 for Y 4d. A shell may have gaps between its marks, so its centre is a mean and needn't be a level. Weight in a distant band can pull a mark far out, and the centre too.", "Densities of states are of both spins, and are converged to about 5%, except beside narrow peaks and in dips. Those at the Fermi level are averaged over about 0.1 eV, so beside a steep edge they take in its tail.", "The rest of the states lies in shells that aren't named, such as most elements' outer s, or in no orbital, as between the atoms. Most metals' empty p shells aren't projected on, so their neighbours' counts and shares take in part of that weight.", "The d shell of Y is wide enough to take in part of the neighbours' states, so its weight in the filled states and at the Fermi level can be too high.", "These states are calculated without spin–orbit coupling, which would split Au 5d."], "structure": {"origin_choice": 2, "cell": {"a": 5.005, "b": 5.655, "c": 5.317}, "sites": [["Y", "2a", 0.25, 0.25, 0.1502], ["Pd", "2b", 0.25, 0.75, 0.1769], ["Au", "4e", 0.25, 0.5023, 0.662]], "relaxed_in": "r²SCAN", "starting_structure": "a calculated one, made by putting other elements into a structure from the Materials Project or the Crystallography Open Database and relaxing it with the learned potential PET-OMat"}, "values": {"filled_shells": {"Y 4d": {"electrons_per_atom": 2.2, "centre_eV": -3.09, "lower_mark_eV": -6.0, "upper_mark_eV": -0.4}, "Pd 4d": {"electrons_per_atom": 9.4, "centre_eV": -2.79, "lower_mark_eV": -4.8, "upper_mark_eV": -1.8}, "Au 5d": {"electrons_per_atom": 9.6, "centre_eV": -4.79, "lower_mark_eV": -6.0, "upper_mark_eV": -3.0}}, "states_at_the_fermi_level_per_eV_per_atom": 0.34, "mean_states_per_eV_per_atom_in_ranges_from_the_fermi_level": {"−1.5 to 0 eV": 0.37, "−0.3 to 0 eV": 0.35, "0 to 0.3 eV": 0.32, "0 to 1.5 eV": 0.36}, "shares_at_the_fermi_level_percent": {"Y 4d": 44, "Pd 4d": 10, "Au 5d": 7, "the rest": 39}, "states_at_the_fermi_level_per_eV_per_atom_of_its_element": {"Y 4d": 0.6, "Pd 4d": 0.14, "Au 5d": 0.044}}, "ground_state": {"method": "r²SCAN", "program": "our DFT code", "energy_above_hull_meV_per_atom": 3, "magnetic_order": "none"}, "notes_on_the_results": {"notes": ["Within 1.5 eV of the Fermi level the density of states, per eV and atom and averaged over about 0.1 eV, is highest (0.55) at +1.35 eV. Within 1.5 eV of the Fermi level it is lowest (0.25) at +0.95 eV."]}, "run_times": {"this_property": ["Our DFT code, r²SCAN single point with density of states (8 atoms, 7×7×7 k-mesh, 2,028-point k-mesh for the density of states): 21 s on 16 vCPUs (AMD EPYC)."]}}